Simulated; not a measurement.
{"material": "amorphous Sb₅₇S₄₃", "nominal_atomic_percent": {"S": 43.0, "Sb": 57.0}, "how_its_cells_were_made": "A learned potential (a NEP) cooled 6 melts of about 100 atoms (starting temperature 1200 K) at 0.7 K/ps, under 0.3 GPa, and another, PET-MAD, annealed them. VASP, in r²SCAN+rVV10 without spin, then relaxed each glass's atoms and volume at 0 K. The melts were cooled under a load, which was chosen to bring six trial glasses near their measured densities. So fast a quench leaves more disorder than a real glass has, and the composition may really crystallise or unmix.", "cell": "Number 6 of 6. One cell's values scatter about the glass's.", "atoms_in_the_cell": {"S": 44, "Sb": 58}, "structure": {"method": "A learned potential's quench, last relaxed in r²SCAN+rVV10 by our DFT code.", "cubic_cell_side_angstrom": 14.346, "positions_angstrom": {"S": [[11.65, 5.82, 7.6], [4.02, 9.32, 8.81], [6.68, 11.61, 7.7], [0.45, 7.32, 2.13], [14.01, 2.27, 0.17], [14.19, 10.08, 13.93], [13.71, 8.19, 9.81], [6.29, 1.23, 13.49], [11.01, 8.46, 2.17], [7.99, 5.46, 6.68], [11.86, 14.31, 5.74], [3.22, 12.57, 6.47], [14.13, 11.57, 8.5], [3.46, 1.58, 5.83], [2.1, 9.7, 11.41], [6.92, 12.5, 11.91], [7.97, 2.99, 9.43], [2.74, 6.96, 6.36], [4.58, 9.88, 5.31], [1.61, 0.4, 8.77], [0.5, 6.24, 13.11], [4.43, 1.63, 2.27], [2.13, 4.17, 1.68], [2.81, 4.08, 11.69], [12.62, 8.77, 5.62], [8.06, 8.83, 4.92], [7.22, 12.21, 4.14], [7.49, 8.96, 10.03], [1.92, 13.97, 0.3], [10.89, 11.33, 4.03], [0.12, 2.08, 3.86], [3.96, 7.27, 2.94], [11.18, 2.42, 2.48], [9.94, 10.41, 12.14], [13.97, 5.22, 5.31], [11.47, 2.46, 8.64], [5.42, 4.16, 4.68], [2.04, 10.93, 2.31], [11.21, 13.26, 10.41], [4.7, 7.21, 11.91], [10.87, 9.96, 8.84], [0.18, 11.55, 5.07], [0.4, 4.87, 9.03], [0.53, 13.04, 11.69]], "Sb": [[5.54, 5.05, 0.5], [4.52, 5.12, 8.51], [7.19, 4.98, 12.53], [13.92, 10.84, 2.74], [5.03, 14.25, 6.86], [13.29, 2.86, 5.85], [6.37, 6.47, 5.07], [14.08, 6.85, 7.73], [2.29, 9.91, 13.94], [9.26, 12.95, 0.77], [4.98, 3.29, 10.68], [8.27, 6.06, 2.89], [11.96, 12.88, 14.02], [2.76, 6.29, 10.56], [8.66, 11.58, 6.05], [3.63, 2.84, 0.22], [13.45, 13.59, 2.02], [10.98, 13.75, 3.48], [10.6, 3.39, 4.66], [1.58, 0.02, 6.3], [12.32, 11.25, 6.1], [6.69, 3.32, 6.62], [11.02, 6.26, 3.62], [10.19, 3.37, 10.49], [2.62, 8.64, 4.46], [2.81, 13.38, 2.51], [1.84, 12.38, 9.66], [10.03, 6.19, 9.47], [12.15, 1.29, 13.2], [8.38, 1.52, 4.98], [11.91, 7.44, 11.26], [7.5, 3.51, 1.92], [10.99, 5.22, 14.32], [9.61, 14.28, 7.03], [2.51, 6.53, 0.96], [8.88, 11.03, 9.97], [9.05, 3.14, 13.85], [0.01, 1.12, 11.35], [9.14, 7.08, 13.12], [7.59, 0.52, 9.58], [2.19, 3.55, 7.81], [2.15, 4.86, 5.2], [3.41, 12.57, 13.31], [4.72, 0.49, 9.71], [6.35, 9.95, 3.56], [10.51, 7.66, 6.13], [6.28, 9.15, 7.83], [7.98, 10.92, 13.54], [12.75, 0.35, 9.07], [5.14, 12.22, 1.25], [12.54, 11.07, 10.36], [8.76, 8.46, 1.32], [13.4, 7.77, 0.13], [8.31, 0.14, 12.52], [12.93, 4.93, 12.14], [13.4, 3.59, 2.14], [4.57, 9.55, 11.18], [6.49, 0.42, 1.48]]}}, "density": {"method": "The volume that VASP's r²SCAN+rVV10 gave after the learned potential's quench.", "known_error": "It was about 4% under the measured density in 32 chalcogenide glasses and films.", "g_per_cm3": 4.77}, "thermal_conductivity": {"method": "Calculated by the harmonic theory of Allen and Feldman, in r²SCAN+rVV10 without spin, by our plane-wave PAW DFT code. That relaxed the cell's atoms again at its volume, to 0.003 eV/Å, and found its force constants by perturbation theory, at 300 eV and Γ. They were interpolated to 4×4×4 wavevectors, with the long-ranged forces of the Born charges. A mode's diffusivity sums its couplings to the others by the heat flux, and we gave that sum's delta function a Gaussian's standard deviation of 0.43 meV, which is four spacings of the lower half of the modes. The modes have Bose–Einstein statistics, and the structure is frozen at every temperature. Anharmonicity, the long free paths of sound waves, any electrons' heat and a film's interfaces are left out.", "known_error": "It usually reads low, and it failed its check on changes. For about 35 chalcogenide glasses and films at room temperature, it gave a median of about 0.75 of the measured value, and 0.6 to 1.15 for eight in ten. Most bulk selenides read about 0.7, as did Ge₂Sb₂Te₅, the best-measured film, while one laboratory's films and two Te-rich glasses mostly read high. It followed the changes among bulk Ge–Ga–Se glasses, but among like tellurides it did worse than assuming none. Other temperatures are unchecked, and many such glasses soften or crystallise below 600 K.", "at_300_k_w_per_m_k": 0.176, "along_x_y_and_z_at_300_k_w_per_m_k": [0.178, 0.178, 0.173], "by_temperature_w_per_m_k": {"100 K": 0.148, "150 K": 0.163, "200 K": 0.17, "250 K": 0.174, "300 K": 0.176, "400 K": 0.179, "500 K": 0.18, "600 K": 0.181}}, "dielectric_response": {"method": "Perturbation theory in r²SCAN+rVV10 by our DFT code, on one shifted k-point, with the ions' part from the harmonic modes at Γ. One soft mode can dominate that part in a cell.", "known_error": "These weren't checked against measurements, and defect levels in a quenched cell's gap can inflate them. In 99 chalcogenide cells the electronic constant was a median 6% above that of a method in VASP, and the static one 9%. In this cell, the program warned that the k-points may be too few for this response.", "electronic_dielectric_constant": 13.1, "static_dielectric_constant": 24.6, "mean_born_charges_e": {"S": -2.43, "Sb": 1.84}}, "run_times": ["r²SCAN+rVV10 relaxation, perturbation theory with a field and Allen–Feldman sums in our DFT code (102 atoms): 734 s on 16 vCPUs (AMD EPYC)."]}